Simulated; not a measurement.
{"material": "amorphous SiO₂/largely crystalline HfO₂ with an oxide layer of 75% Zr and 25% Pb", "family": "dipole layers between amorphous silica and largely crystalline hafnia", "design": {"dopant": "Zr", "codopant": "Pb", "share": 25}, "added_cations_1e14_per_cm2": {"Pb": 1.81, "Zr": 5.44}, "method": "Learned potentials made this structure. NEP89 quenched the two films, and PET-MAD relaxed them, and then, with every mass set to 25 u, melted the middle of the stack at 5000 K, held it at 3200 K for 4.5 ps, cooled it to 1400 K in 9 ps and then to 100 K, and relaxed it. r²SCAN at 500 eV (PAW, Γ point, dipole correction) then relaxed it for up to 12 steps, towards 0.12 eV/Å. Atoms tagged 0 stayed where the potentials put them, and those tagged 2 moved as one body. The undoped stacks' and crystalline oxides' values were calculated beforehand in the DFT code, with the same PAW files. A threshold shift is the vacuum step of a blank, which is the same stack with a layer of HfO₂, less this stack's.", "check_against_measurements": "This method missed its check: for six elements, differences between mean shifts were 0.32 V off, where 0.25 was allowed and predicting no change gives 0.44. That supports a large change's direction, and not its size. The other quantities are unchecked. No measured shift was compared for Pb. No measured shift was compared for Zr.", "limits": "There is no silicon channel, gate metal or fixed charge, and the layer was put at the interface by hand. The potentials have no explicit long-range electrostatics. PET-MAD's energies favour large dipoles more than r²SCAN's do, so it probably exaggerates differences between layers. The slab's free faces can set its gap. The melt's height is fixed by an assumed volume for each oxide, which the added thickness mostly repeats.", "note": "This is one small glass. Its step scatters from glass to glass by 0.6 to 1.2 V, depending on the layer, so only the mean of many is a prediction. A state's shares are as the DFT code divides it among the atoms, and another division would give other shares.", "zero_of_the_shifts": "The blank only adds HfO₂ to HfO₂, which should shift nothing, yet its vacuum step lies 0.26 ± 0.05 V from that of the stack with no layer, for an unknown cause. So the zero of these shifts is unsure by about that much, and those from the blank were mostly more negative than the measured ones. This layer's mean shift is negative from the blank and positive from the stack with no layer, so the calculation doesn't show which way it moves a threshold.", "threshold_shift_of_all_cells_V": {"mean": -0.246, "standard_error": 0.059, "cells": 128, "mean_from_the_stack_with_no_layer": 0.019}, "r2SCAN": {"vacuum_step_hafnia_less_silica_eV": -1.735, "slab_gap_eV": 4.091, "highest_filled_state_shares": {"O": 0.96, "Si": 0.01, "Hf": 0.01, "Zr": 0.02, "Pb": 0.0}, "lowest_empty_state_shares": {"O": 0.33, "Si": 0.01, "Hf": 0.01, "Zr": 0.39, "Pb": 0.26}, "threshold_shift_V": 0.506, "largest_force_left_eV_per_angstrom": 1.136, "dopants": {"Pb": {"effective_coordination_number": 3.78, "oxygen_bond_angstrom": 2.335, "share_of_its_oxygens_on_Si": 0.89, "share_of_its_oxygens_on_Hf": 0.0}, "Zr": {"effective_coordination_number": 4.41, "oxygen_bond_angstrom": 2.021, "share_of_its_oxygens_on_Si": 0.58, "share_of_its_oxygens_on_Hf": 0.29}}, "Si_O_Si_bridges": 39, "oxygens_on_one_Si": 18, "O_O_bonds": 0}, "structure_from_the_learned_potentials": {"cell_angstrom": [10.5, 10.5, 29.0], "elements": "O Si O O Si Si O O O O O Si O Si O Si O O Si O O O O Si Si O Si O Si O Si O O O Si Si O O Si O O O Si O Si O Si Si Si O O O Si Si O O O Si O O O O O O O Si O O O O O O O O O Hf Hf O O O O O O O O Hf O O O O O O O Hf O O O O O O Hf Hf O O O O Hf O Hf Hf O O O Hf Hf O O O O Hf O O O Hf O Hf O O O Hf Hf Hf O Hf O Hf O Hf Hf Hf Hf O O Hf O O O O Zr Zr O O O O O O Zr Zr Zr Pb O Zr O O O Pb", "tags": "1000001100100110001011011011110010101011100100010011000011100010000010102122111222221221122212122111122111111221111212211121222222222211112211111111111111111111111111", "positions_angstrom": [[8.628, 9.274, 9.524], [5.124, 1.172, 6.102], [5.323, 3.706, 8.44], [8.865, 1.651, 5.805], [7.66, 2.62, 6.324], [10.136, 1.412, 6.775], [9.202, 3.724, 15.179], [3.888, 0.6, 10.165], [8.237, 4.099, 6.071], [4.528, 6.225, 8.446], [1.727, 6.435, 14.772], [8.641, 9.618, 7.932], [7.549, 8.554, 5.08], [2.569, 3.046, 16.022], [2.232, 4.871, 12.136], [0.167, 6.698, 8.466], [8.772, 8.165, 7.23], [3.753, 8.69, 8.907], [2.971, 10.022, 9.356], [9.89, 0.076, 7.653], [10.3, 2.638, 12.806], [4.616, 2.11, 12.295], [0.75, 8.021, 7.67], [9.251, 8.215, 10.623], [1.074, 7.971, 14.776], [2.434, 0.303, 7.965], [1.168, 9.439, 11.994], [10.147, 9.044, 11.674], [2.02, 4.065, 10.749], [3.28, 4.276, 9.794], [5.025, 7.752, 8.49], [9.002, 6.321, 5.261], [6.113, 1.932, 10.201], [10.246, 2.674, 7.803], [8.01, 3.696, 16.291], [6.013, 2.256, 8.637], [1.616, 8.598, 13.332], [3.163, 4.462, 7.042], [10.019, 2.941, 9.445], [2.124, 2.562, 11.474], [7.452, 2.397, 12.8], [3.552, 1.296, 5.721], [1.809, 5.321, 6.74], [5.914, 10.319, 11.712], [9.44, 5.14, 6.29], [1.423, 5.681, 8.293], [2.34, 0.419, 6.356], [0.688, 1.789, 11.76], [8.935, 7.883, 5.621], [7.305, 10.165, 7.207], [1.959, 9.456, 10.55], [0.606, 4.061, 10.009], [4.047, 4.688, 8.434], [1.264, 8.144, 6.12], [5.156, 1.198, 7.74], [0.493, 4.634, 6.02], [5.99, 7.913, 9.768], [5.081, 1.047, 11.173], [8.636, 3.494, 9.96], [9.471, 5.82, 7.767], [0.996, 1.225, 5.95], [10.416, 8.448, 5.217], [8.129, 7.466, 11.467], [2.024, 6.709, 5.874], [6.22, 2.295, 5.612], [6.49, 9.203, 6.159], [7.465, 2.416, 7.928], [5.609, 8.139, 7.014], [10.25, 7.122, 9.938], [2.268, 9.375, 5.833], [10.483, 1.596, 10.308], [5.518, 10.246, 5.424], [4.438, 5.017, 23.87], [3.17, 4.772, 19.721], [6.923, 10.266, 22.102], [8.398, 3.266, 23.489], [9.36, 6.791, 19.78], [5.259, 8.546, 20.037], [5.494, 6.624, 18.217], [1.673, 3.263, 22.104], [4.44, 8.515, 23.867], [6.92, 3.267, 22.107], [9.645, 3.274, 21.902], [4.441, 1.516, 23.867], [9.963, 7.755, 14.781], [5.808, 5.017, 22.397], [4.398, 10.268, 21.91], [4.404, 4.963, 13.902], [5.204, 0.216, 15.228], [1.673, 6.763, 22.106], [1.998, 1.511, 23.917], [9.693, 1.518, 23.856], [6.953, 4.891, 16.336], [0.559, 5.013, 22.389], [0.347, 1.466, 20.294], [7.252, 8.517, 23.918], [1.998, 5.01, 23.919], [8.39, 1.496, 19.624], [0.204, 6.674, 18.164], [5.587, 1.522, 20.36], [1.483, 1.307, 18.611], [0.562, 8.512, 22.386], [4.394, 6.768, 21.911], [5.655, 5.012, 20.231], [8.002, 6.776, 18.24], [0.633, 3.272, 18.498], [5.539, 1.557, 16.59], [8.491, 3.648, 17.84], [6.809, 8.453, 18.289], [0.563, 1.512, 22.386], [7.253, 1.515, 23.917], [5.542, 0.027, 18.027], [8.375, 9.564, 17.649], [9.252, 10.222, 19.629], [4.57, 3.22, 19.805], [1.998, 8.514, 23.917], [0.222, 10.308, 18.195], [6.922, 6.766, 22.107], [1.675, 10.263, 22.1], [1.502, 5.143, 18.65], [1.958, 1.776, 16.717], [4.16, 7.564, 15.782], [9.691, 5.018, 23.863], [9.431, 3.174, 19.725], [9.693, 8.514, 23.858], [8.399, 6.764, 23.49], [4.393, 3.271, 21.912], [9.646, 6.767, 21.901], [7.251, 5.016, 23.92], [3.144, 3.262, 23.496], [8.399, 10.264, 23.487], [5.81, 1.515, 22.395], [9.649, 10.266, 21.901], [3.145, 10.262, 23.493], [8.089, 8.565, 20.008], [6.911, 5.073, 18.408], [3.249, 1.772, 19.425], [4.292, 6.608, 19.767], [3.145, 6.762, 23.496], [5.811, 8.516, 22.395], [4.433, 10.457, 19.713], [8.315, 4.934, 19.964], [0.345, 5.148, 20.289], [1.307, 8.515, 18.2], [5.554, 3.227, 18.069], [2.672, 7.037, 18.687], [0.242, 8.466, 20.111], [7.248, 8.867, 13.828], [8.768, 1.998, 14.08], [3.474, 3.409, 13.242], [1.898, 3.502, 14.586], [1.462, 8.661, 16.183], [7.301, 2.235, 15.872], [2.672, 9.889, 18.888], [4.947, 7.888, 12.971], [4.097, 2.71, 15.521], [6.34, 8.389, 11.731], [8.505, 9.0, 15.438], [5.401, 8.801, 14.737], [7.079, 3.958, 11.35], [6.697, 8.316, 16.247], [3.538, 5.856, 15.435], [2.626, 4.488, 16.866], [1.161, 0.467, 12.525], [9.136, 0.221, 14.804], [0.185, 5.03, 13.59]]}, "structure_after_r2SCAN": {"cell_angstrom": [10.5, 10.5, 29.0], "elements": "O Si O O Si Si O O O O O Si O Si O Si O O Si O O O O Si Si O Si O Si O Si O O O Si Si O O Si O O O Si O Si O Si Si Si O O O Si Si O O O Si O O O O O O O Si O O O O O O O O O Hf Hf O O O O O O O O Hf O O O O O O O Hf O O O O O O Hf Hf O O O O Hf O Hf Hf O O O Hf Hf O O O O Hf O O O Hf O Hf O O O Hf Hf Hf O Hf O Hf O Hf Hf Hf Hf O O Hf O O O O Zr Zr O O O O O O Zr Zr Zr Pb O Zr O O O Pb", "tags": "1000001100100110001011011011110010101011100100010011000011100010000010102122111222221221122212122111122111111221111212211121222222222211112211111111111111111111111111", "positions_angstrom": [[8.602, 9.281, 9.523], [5.124, 1.172, 6.102], [5.323, 3.706, 8.44], [8.865, 1.651, 5.805], [7.66, 2.62, 6.324], [10.136, 1.412, 6.775], [9.05, 3.884, 14.9], [3.778, 0.677, 10.172], [8.237, 4.099, 6.071], [4.528, 6.225, 8.446], [1.604, 6.513, 14.909], [8.641, 9.618, 7.932], [7.549, 8.554, 5.08], [2.315, 3.127, 15.74], [2.29, 5.067, 12.006], [0.167, 6.698, 8.466], [8.772, 8.165, 7.23], [3.753, 8.69, 8.907], [2.96, 10.031, 9.342], [9.89, 0.076, 7.653], [10.226, 2.652, 12.699], [4.568, 2.353, 12.21], [0.75, 8.021, 7.67], [9.268, 8.22, 10.596], [0.957, 8.015, 14.622], [2.434, 0.303, 7.965], [1.143, 9.465, 11.912], [10.096, 9.132, 11.631], [1.999, 4.129, 10.712], [3.263, 4.244, 9.754], [5.025, 7.752, 8.49], [9.002, 6.321, 5.261], [6.076, 1.898, 10.191], [10.246, 2.674, 7.803], [7.802, 3.871, 15.929], [6.013, 2.256, 8.637], [1.596, 8.54, 13.184], [3.163, 4.462, 7.042], [10.032, 2.954, 9.436], [2.095, 2.683, 11.521], [7.351, 2.359, 12.658], [3.552, 1.296, 5.721], [1.809, 5.321, 6.74], [5.642, 10.364, 11.788], [9.44, 5.14, 6.29], [1.423, 5.681, 8.293], [2.34, 0.419, 6.356], [0.71, 1.828, 11.732], [8.935, 7.883, 5.621], [7.305, 10.165, 7.207], [1.916, 9.434, 10.476], [0.57, 4.117, 10.005], [4.047, 4.688, 8.434], [1.264, 8.144, 6.12], [5.156, 1.198, 7.74], [0.493, 4.634, 6.02], [6.084, 7.963, 9.654], [4.962, 1.158, 11.189], [8.626, 3.471, 9.93], [9.471, 5.82, 7.767], [0.996, 1.225, 5.95], [10.416, 8.448, 5.217], [8.15, 7.422, 11.396], [2.024, 6.709, 5.874], [6.22, 2.295, 5.612], [6.49, 9.203, 6.159], [7.465, 2.416, 7.928], [5.609, 8.139, 7.014], [10.294, 7.139, 9.944], [2.268, 9.375, 5.833], [10.554, 1.611, 10.257], [5.518, 10.246, 5.424], [4.065, 5.151, 23.466], [2.747, 4.934, 19.424], [6.55, 10.4, 21.699], [8.025, 3.401, 23.086], [8.935, 6.929, 19.412], [4.889, 8.622, 19.552], [4.902, 6.473, 17.6], [1.3, 3.397, 21.7], [4.067, 8.649, 23.463], [6.547, 3.402, 21.703], [9.272, 3.409, 21.498], [4.068, 1.65, 23.464], [9.841, 7.756, 14.471], [5.435, 5.151, 21.993], [4.025, 10.402, 21.506], [4.221, 5.278, 14.168], [5.178, 0.404, 14.887], [1.3, 6.897, 21.702], [1.625, 1.645, 23.514], [9.32, 1.652, 23.452], [6.717, 5.039, 15.937], [0.186, 5.148, 21.985], [-0.003, 1.597, 19.894], [6.879, 8.652, 23.514], [1.624, 5.145, 23.515], [8.025, 1.654, 19.254], [-0.215, 6.823, 17.823], [5.182, 1.673, 19.967], [1.12, 1.432, 18.172], [0.189, 8.646, 21.983], [4.021, 6.903, 21.508], [5.272, 5.186, 19.82], [7.488, 6.932, 17.945], [0.274, 3.387, 18.117], [5.361, 1.698, 16.279], [8.211, 3.846, 17.499], [6.485, 8.709, 17.879], [0.19, 1.647, 21.982], [6.88, 1.65, 23.513], [5.236, 0.118, 17.674], [8.041, 9.768, 17.312], [8.923, 10.4, 19.285], [4.178, 3.369, 19.409], [1.625, 8.648, 23.514], [-0.135, 10.424, 17.834], [6.549, 6.9, 21.704], [1.302, 10.398, 21.697], [1.104, 5.257, 18.258], [1.524, 1.863, 16.283], [3.939, 8.022, 15.368], [9.318, 5.153, 23.459], [9.089, 3.324, 19.353], [9.32, 8.649, 23.454], [8.026, 6.899, 23.087], [4.02, 3.406, 21.508], [9.272, 6.901, 21.498], [6.878, 5.15, 23.516], [2.77, 3.396, 23.092], [8.026, 10.399, 23.084], [5.437, 1.65, 21.992], [9.276, 10.401, 21.498], [2.772, 10.396, 23.09], [7.737, 8.751, 19.636], [6.552, 5.147, 18.019], [2.952, 1.906, 18.842], [3.902, 6.709, 19.327], [2.772, 6.896, 23.092], [5.438, 8.651, 21.992], [4.063, 10.584, 19.319], [7.922, 5.066, 19.608], [-0.053, 5.258, 19.896], [0.944, 8.642, 17.908], [5.292, 3.388, 17.751], [2.345, 7.096, 18.104], [-0.116, 8.592, 19.778], [7.236, 9.023, 13.535], [8.71, 2.043, 13.907], [3.51, 3.747, 13.206], [1.755, 3.599, 14.282], [1.141, 8.891, 15.954], [7.141, 2.38, 15.591], [2.291, 10.002, 18.616], [4.99, 7.876, 12.66], [3.855, 2.736, 15.32], [6.414, 8.485, 11.562], [8.41, 9.055, 15.145], [5.272, 9.004, 14.321], [7.064, 3.982, 11.266], [6.491, 8.418, 15.867], [3.533, 6.218, 15.739], [2.35, 4.482, 16.685], [1.194, 0.485, 12.46], [9.116, 0.294, 14.698], [0.185, 5.16, 13.477]]}, "run_times": ["melt and quench of 2 cells with the learned potential PET-MAD, 64 runs (166 atoms): 2,293 to 5,320 s each on 4 vCPUs (AMD EPYC, Intel Xeon).", "r²SCAN relaxation, 128 runs (166 atoms): 128 to 1,080 s each on 16 vCPUs (AMD EPYC, Intel Xeon).", "HSE06 single point, 4 runs (166 atoms): 468 to 737 s each on 16 vCPUs (AMD EPYC, Intel Xeon)."]}